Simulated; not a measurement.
{"formula": "Ag4In3", "space_group": "I4/mmm", "property": "relaxed structure and formation energy", "method": {"name": "r²SCAN", "program": "dft", "known_error": "On alloys and other crystals with few anions or none in our tests, it missed measured formation enthalpies by 0.05 eV per atom and volumes by 1.5% on average. Its competing phases and elements may have used any of our builds. Put on one zero, their energies agreed within 0.13 meV per atom in nine of ten, but about one magnetic run in fifty ended in another state."}, "notes": ["A learned potential took the relaxation's first steps, and DFT finished it. No distortion of lower symmetry was looked for, except any that an order of spins or orbitals brings, so the crystal may be unstable against one.", "The hull is built from a list of measured and predicted phases of these elements, in the same method. Most of those were relaxed by a learned potential and then loosely by DFT, which in a few left the potential's cell as it was.", "In our tests the cohesive energies of 22 transition metals missed by 0.4 eV per atom on average, and a compound carries its elements' errors in proportion.", "The states at the Fermi level are averaged over about 0.1 eV.", "A label such as Ag1 counts that element's sites, in the structure's order.", "The formation energy is relative to fcc Ag and tetragonal In.", "Our list of phases has no other structure of this formula, so none was compared."], "structure": {"cell": {"a": 3.659, "c": 20.95}, "sites": [["Ag", "4e", 0, 0, 0.1391], ["Ag", "4e", 0, 0, 0.429], ["In", "2a", 0, 0, 0], ["In", "4e", 0, 0, 0.2925]], "relaxed_in": "r²SCAN", "before_relaxation": {"source": "a calculated one from the Alexandria database", "space_group": "I4/mmm", "cell": {"a": 3.714, "c": 21.061}, "sites": [["Ag", "4e", 0, 0, 0.1396], ["Ag", "4e", 0, 0, 0.4293], ["In", "2a", 0, 0, 0], ["In", "4e", 0, 0, 0.2928]]}}, "values": {"formation_energy_eV_per_atom": -0.015, "energy_above_hull_meV_per_atom": 44, "cohesive_energy_eV_per_atom": 2.68, "band_gap_eV": 0.0, "states_at_fermi_level_per_eV_per_atom": 0.29, "unenhanced_sommerfeld_coefficient_mJ_per_K2_per_mol_of_atoms": 0.68, "density_g_per_cm3": 9.19, "volume_Å3_per_atom": 20.04, "magnetic_order": "none", "dimensions_of_bonding": 3, "is_polar": false, "nearest_neighbours_Å": {"Ag–In": 2.86}, "neighbours": {"Ag1": "6 In (1 at 2.91, 4 at 2.96 and 1 at 3.21 Å) and 4 Ag at 2.95 Å", "Ag2": "5 In (1 at 2.86 and 4 at 2.98 Å) and 5 Ag (4 at 2.95 and 1 at 2.98 Å)", "In1": "10 Ag (2 at 2.91 and 8 at 2.98 Å)", "In2": "6 Ag (1 at 2.86, 4 at 2.96 and 1 at 3.21 Å) and 4 In at 3.14 Å"}, "lowest_mixture_of_other_formulas": [{"formula": "Ag3In", "space_group": "Pmmn", "share_of_atoms": 0.571, "formation_energy_eV_per_atom": -0.054, "structure_is_by_analogy": true}, {"formula": "AgIn2", "space_group": "Fm-3m", "share_of_atoms": 0.429, "formation_energy_eV_per_atom": -0.066, "structure_is_by_analogy": true}], "energy_above_that_mixture_meV_per_atom": 44}, "notes_on_the_results": {"notes": ["The AgIn₂ in the mixture lies 19 meV per atom below a measured form, which is in space group I4/mcm (COD 1509415).", "The relaxed crystal is itself among the listed phases, one from Alexandria.", "No lower state came from starting with parallel spins."]}, "run_times": {"relaxation_and_ground_state": ["The learned potential PET-MAD, first guess at the structure, which DFT may not use (7 atoms): 18 s on 4 vCPUs (AMD EPYC).", "r²SCAN single point, 5 runs (7 atoms): from 8 s (72 k-points, spin-polarised) to 13 s (256 k-points, spin-polarised, light settings) on 4 vCPUs (AMD EPYC), summing to 51 s.", "r²SCAN relaxation (7 atoms, 256 k-points, 5 steps): 16 s on 4 vCPUs (AMD EPYC).", "r²SCAN relaxation (7 atoms, 675 k-points, 9 steps): 15 s on 16 vCPUs (AMD EPYC).", "r²SCAN single point with band energies (7 atoms, 324 k-points, bands at 157 k-points): 22 s on 4 vCPUs (AMD EPYC).", "Together these used 11 vCPU-minutes."]}}